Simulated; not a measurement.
{"formula": "Sc6Ru7Al16", "space_group": "Fm-3m", "property": "surface energy and work function", "of": {"face": "(1 0 0)", "terminations": ["4 Al, with Sc at 0.57 Å beneath it as cut", "4 Al, with Sc4Ru3 at 1.48 Å beneath it as cut"]}, "method": {"name": "r²SCAN on a slab", "program": "dft", "known_error": "In our r²SCAN tests, work functions were 0.2 eV too low on average and up to 0.7 (37 faces of 16 crystals), and five elements' mean surface energies within 21% of measurement; compounds' are untested."}, "notes": ["The surface stress is rough: in our test on one face of a metal, it went from 0.8 to 1.9 N/m with the mesh and the thickness.", "The cut breaks 15.8 Al–Al (2.75 Å), 15.8 Ru–Al (2.51 to 2.70 Å), 15.8 Sc–Al (2.93 to 2.95 Å), 5.3 Sc–Ru (3.12 Å) and 5.3 Sc–Sc (3.67 Å) bonds per nm², for the two new faces together.", "The slab's two sides differ, so its energy and stress are their means, and any pair of numbers is in the order of the terminations.", "The slab is bare and stoichiometric. A learned potential (PET-OMat) chose its cut and starting positions, from which r²SCAN relaxed it, with its middle held. A reconstruction may have been missed, and no other thickness was tried."], "values": {"mean_surface_energy_J_per_m2": 1.91, "work_function_eV": [4.08, 3.96], "mean_tensile_surface_stress_averaged_over_directions_N_per_m": 1.2, "outer_atoms_move_out_from_slab_middle_A": [{"Al": -0.12}, {"Al": -0.24}]}, "structure": {"cell": {"a": 12.315}, "sites": [["Sc", "24e", 0.289, 0, 0], ["Ru", "4a", 0, 0, 0], ["Ru", "24d", 0, 0.25, 0.25], ["Al", "32f", 0.1205, 0.1205, 0.1205], ["Al", "32f", 0.3351, 0.3351, 0.3351]], "relaxed_in": "r²SCAN", "starting_structure": "a calculated one from the Materials Project", "slab": {"atoms": 58, "thickness_A": 12.3, "surface_cell": {"a": 8.71, "b": 8.71, "gamma": 90.0}}}, "ground_state": {"method": "r²SCAN", "program": "dft", "energy_above_hull_meV_per_atom": 11, "magnetic_order": "none"}, "notes_on_the_results": {"notes": ["Another cut of this face gives 1.91 J/m², as the mean of its two sides."]}, "run_times": {"this_property": ["The learned potential PET-OMat, first guess at the structure, which DFT may not use (29 atoms): 8 s on 4 vCPUs (AMD EPYC).", "The learned potential PET-OMat, screening and relaxations of candidate slabs, 4 runs: from 73 s (at most 112 atoms, 1 face) to 3.3 min (at most 200 atoms, 4 faces) on 16 vCPUs (AMD EPYC), summing to 8.5 min.", "r²SCAN relaxation in a fixed cell, 4 runs (cell with vacuum): from 41 s (58 atoms, 25 k-points, 6 steps) to 89 s (87 atoms, 15 k-points, 6 steps) on 16 vCPUs (AMD EPYC), summing to 3.9 min.", "r²SCAN single point, 4 runs (cell with vacuum): from 34 s (58 atoms, 49 k-points) to 98 s (87 atoms, 35 k-points) on 16 vCPUs (AMD EPYC), summing to 3.7 min.", "r²SCAN single point, 3 runs (29 atoms): from 1.9 min (539 k-points) to 3.6 min (525 k-points) on 4 vCPUs, summing to 8.3 min.", "r²SCAN relaxation in a fixed cell, 2 runs (cell with vacuum, 5 steps): 48 s (58 atoms, 25 k-points) and 2.3 min (87 atoms, 15 k-points) on 16 vCPUs (AMD EPYC).", "r²SCAN single point, 2 runs (cell with vacuum): 42 s (58 atoms, 49 k-points) and 3.0 min (87 atoms, 35 k-points) on 16 vCPUs (AMD EPYC).", "Together these used 6.7 vCPU-hours.", "These runs were for 6 cuts of its faces together."]}}